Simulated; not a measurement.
{"formula": "LaPtZn3", "space_group": "Cmcm", "property": "electric field gradients and quadrupole couplings", "method": {"name": "r²SCAN", "program": "dft", "known_error": "These runs use's own PAW data, which differ from the ground state's."}, "notes": ["The gradients are for atoms at rest. Vzz is the tensor's principal value of largest size. A coupling is the size of eQVzz/h, for the isotope's tabulated quadrupole moment Q (Stone, IAEA, INDC(NDS)-0833, 2021). A site's number counts its element's sites in the structure's order.", "Spin–orbit coupling is left out, which can move the gradients at and beside Pt. In our tests it moved some heavy elements' by next to nothing, and Bi's in Bi₂Se₃ by over half.", "We haven't compared a gradient at Pt with measurement, so the known error doesn't cover it."], "caution": "Some of these results are doubtful; see the notes after them.", "structure": {"cell": {"a": 5.74, "b": 10.282, "c": 6.584}, "sites": [["La", "4c", 0, 0.2361, 0.25], ["Pt", "4c", 0, 0.6446, 0.25], ["Zn", "4c", 0, 0.8881, 0.25], ["Zn", "8e", 0.2736, 0, 0]], "relaxed_in": "r²SCAN", "starting_structure": "a calculated one from the Alexandria database"}, "values": {"sites": {"La": {"Vzz_1e21_V_per_m2": 8.37, "asymmetry": 0.29, "isotope": "139La", "quadrupole_coupling_size_MHz": 41.7, "highest_NQR_line_MHz": 8.86}, "Pt": {"Vzz_1e21_V_per_m2": 35.1, "asymmetry": 0.41, "Vzz_axis": "along a"}, "Zn1": {"Vzz_1e21_V_per_m2": -3.54, "asymmetry": 0.6, "isotope": "67Zn", "quadrupole_coupling_size_MHz": 10.5, "highest_NQR_line_MHz": 2.95}, "Zn2": {"Vzz_1e21_V_per_m2": -2.9, "asymmetry": 0.93, "isotope": "67Zn", "quadrupole_coupling_size_MHz": 8.57, "highest_NQR_line_MHz": 2.29}}}, "ground_state": {"method": "r²SCAN", "program": "dft", "energy_above_hull_meV_per_atom": 24, "magnetic_order": "none"}, "notes_on_the_results": {"notes": ["By Löwdin's projections in the DFT code, Pt's d orbitals hold 9.22 electrons, and dxy + dx²−y² − (dxz + dyz)/2 − dz² is +0.04, with z along the axis of Vzz. These counts move charge from anions to cations, so they compare only between sites with like neighbours, and to about 0.03 electron. A positive imbalance makes Vzz more positive, but uneven p orbitals, which aren't counted, often outweigh it.", "The gradient at Pt is what is left of large parts that cancel.", "At La, Zn1 and Zn2, a coarser mesh of k-points may change the gradient by up to a quarter, or by 0.04 × 10²¹ V/m² where it is small.", "Where the asymmetry is near 1, Vzz's sign and axis say little."]}, "run_times": {"this_property": ["r²SCAN single point with electric field gradients (10 atoms, 2,156 k-points): 82 s on 4 vCPUs (Intel Xeon).", "r²SCAN single point with electric field gradients on a coarser k-mesh as a check (10 atoms, 960 k-points): 63 s on 4 vCPUs (Intel Xeon).", "r²SCAN single point (10 atoms, 480 k-points): 33 s on 4 vCPUs (AMD EPYC).", "Together these used 12 vCPU-minutes."]}}